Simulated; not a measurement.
{"formula": "Ca3Ag4In", "space_group": "P4/mmm", "property": "plasma frequency and Fermi velocity", "method": {"name": "r²SCAN", "program": "The DFT code and BoltzTraP2 26.3.1", "known_error": "In our tests on 28 metals, its plasma frequencies missed the measured ones by 13% in the median and were mostly too high, most of all in the magnets Fe and FeSn, at 1.7 and 2.6 times the measured."}, "notes": ["BoltzTraP2 interpolated the bands from 275 irreducible k-points. The sums over the Fermi surface are at 300 K, without spin–orbit coupling. The plasma frequency is Drude's, unscreened. All electrons are taken to have one mean free path λ, which isn't calculated. Correlations that make electrons heavier are left out."], "values": {"plasma_frequency_eV": 4.74, "rms_fermi_velocity_1e5_m_per_s": 6.42, "resistivity_times_mean_free_path_1e-16_ohm_m2": 14.8, "lowest_plasma_frequency_eV": 4.49, "highest_plasma_frequency_eV": 5.2, "resistivity_times_mean_free_path_along_best_axis_1e-16_ohm_m2": 11.5, "resistivity_times_mean_free_path_along_worst_axis_1e-16_ohm_m2": 17.2}, "structure": {"cell": {"a": 5.052, "c": 7.324}, "sites": [["Ca", "1a", 0, 0, 0], ["Ca", "1b", 0, 0, 0.5], ["Ca", "1c", 0.5, 0.5, 0], ["Ag", "4i", 0, 0.5, 0.264], ["In", "1d", 0.5, 0.5, 0.5]], "relaxed_in": "r²SCAN", "starting_structure": "a calculated one from the Alexandria database"}, "ground_state": {"method": "r²SCAN", "program": "dft", "energy_above_hull_meV_per_atom": 99, "magnetic_order": "none"}, "notes_on_the_results": {"notes": ["The plasma frequency is 4.49 eV in the ab plane and 5.20 along c, with a root mean square of 4.74. On their own k-mesh, these sums have 0.49 states per eV and atom at the Fermi level.", "The resistivity times λ is 17.2 × 10⁻¹⁶ Ω m² in the ab plane and 11.5 along c, with a harmonic mean of 14.8."]}, "run_times": {"this_property": ["r²SCAN single point with band energies, 2 runs (8 atoms, 256 k-points): 26 s (bands at 50 k-points) and 29 s (bands at 120 k-points) on 4 vCPUs (Intel Xeon).", "r²SCAN single point with band energies, 3 runs (8 atoms, 256 k-points): from 15 s (bands at 275 k-points) to 19 s (bands at 320 k-points) on 16 vCPUs (Intel Xeon), summing to 53 s.", "BoltzTraP2, band interpolation and Boltzmann transport, 3 runs (8 atoms, 6 bands): from 6 s (275 irreducible k-points) to 7 s (120 irreducible k-points) on 4 vCPUs (AMD EPYC), summing to 20 s.", "Together these used 19 vCPU-minutes."]}}